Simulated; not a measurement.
{"material": "amorphous Al₆₂Si₂₀B₁₈ oxide", "family": "silicate glasses and oxynitrides", "design": {"base": "Al", "second": "B", "second_percent": 18, "third": "Si", "third_percent": 20, "fourth": null, "fourth_percent": 0, "nitrogen": 0}, "nominal_atomic_percent": {"Al": 23.85, "B": 6.92, "O": 61.54, "Si": 7.69}, "method": "One cell of this glass, which learned potentials quenched from the melt and DFT then relaxed. One cell's values scatter about the glass's. Springs kept the hot anions from pairing. So fast a quench leaves more disorder than a real glass has, and the composition may really crystallise or unmix. VASP then calculated the cells in r²SCAN+rVV10 at one k-point, without spin. A cell counts as relaxed if no force is over 0.15 eV/Å. A learned potential proposes how the ions follow a strain or a field, and directions in which it slides are pinned. That can leave one cell's modulus a fifth too high. The moduli are Voigt's averages, an upper bound. Neighbours are counted within 1.32 times the cation's usual distance to its three nearest anions, and their means are over the cations. The mean bond length averages each kind of bond's median. The formation energy is from the elements' crystals and molecules, whose runs had their own cutoff and k-meshes, with no correction. The electrons' responses are plain r²SCAN's. The spectrum is of independent electrons on a finer mesh, with the empty bands raised by HSE06's shift. Tauc's line is fitted where α is 30,000 to 200,000 per cm, and no gap is given where it ends well below the cells' lowest transitions. The index is at 633 nm, from ε∞ in a finite field, with that spectrum's dispersion.", "check_against_measurements": {"summary": "Against measurements on dense films and bulk glasses of oxides and oxynitrides, this method's mean error, and its root-mean-square error in a change, were: density 1% low and 5% (45 cases); Young's modulus 18% low and 21% (29 cases); index 1% high and 3% (34 cases); dielectric constant κ 3% low and 37% (76 cases); Tauc gap 13% low and 23% (31 cases, and 1 with no value). Over amorphous materials of all sorts, they were 1% high and 2% for 50 bond lengths, and 1% high and 13% for 53 coordination numbers. No formation energy or thermal conductivity was compared.", "properties": {"density": {"bar": "met", "least_change_taken_as_resolved": "12%"}, "Young's modulus": {"bar": "missed, with an error in a change of 21% (23% among films), against a bar of 11% and 64% for predicting no change", "least_change_taken_as_resolved": "26%"}, "refractive index": {"bar": "missed, with an error in a change of 4.1% among films, against a bar of 3.5% and 19% for predicting no change", "least_change_taken_as_resolved": "7%"}, "dielectric constant κ": {"bar": "missed, with an error in a change of 37% (45% among films), against a bar of 15% and 90% for predicting no change", "least_change_taken_as_resolved": "57%"}, "Tauc gap": {"bar": "missed, with an error in a change of 23%, against a bar of 9% and 39% for predicting no change", "least_change_taken_as_resolved": "26%"}, "mean bond length": {"bar": "missed, with an error in a change of 2.7% among films, against a bar of 2% and 22% for predicting no change", "least_change_taken_as_resolved": "4%"}, "mean coordination number": {"bar": "missed, with an error in a change of 13% (15% among films), against a bar of 10% and 69% for predicting no change", "least_change_taken_as_resolved": "17%"}}}, "atoms_in_the_cell": {"Al": 25, "B": 7, "O": 64, "Si": 8}, "density_g_per_cm3": 2.539, "youngs_modulus_gpa": 85.648, "mean_coordination": 4.025, "mean_bond_length_angstrom": 1.705, "formation_energy_ev_per_atom": -2.988, "static_dielectric_constant": 5.465, "refractive_index": 1.56, "tauc_gap_ev": 5.919, "bulk_modulus_gpa": 46.939, "shear_modulus_gpa": 35.809, "electronic_dielectric_constant": 2.402, "hse06_gap_between_levels_at_gamma_ev": 5.676, "failures": [], "structure_from_the_learned_potential": {"cubic_cell_side_angstrom": 10.932, "positions_angstrom": {"Al": [[8.421, 8.815, 9.043], [9.445, 9.017, 4.802], [10.018, 7.872, 1.704], [7.237, 9.714, 5.882], [9.396, 5.771, 9.54], [7.313, 0.234, 3.044], [8.97, 4.393, 6.747], [2.576, 1.407, 6.037], [0.34, 3.565, 3.078], [1.329, 1.246, 9.281], [3.346, 0.465, 0.347], [4.448, 2.001, 3.186], [7.12, 0.443, 7.923], [5.873, 4.554, 2.209], [7.131, 8.817, 0.797], [8.986, 2.044, 1.656], [9.288, 2.36, 9.344], [7.019, 6.785, 5.744], [4.756, 4.286, 10.203], [2.036, 8.469, 1.335], [5.243, 1.122, 5.496], [6.787, 5.947, 8.291], [7.452, 4.009, 10.635], [6.741, 0.461, 10.638], [4.843, 9.6, 1.705]], "B": [[4.411, 3.634, 6.293], [3.002, 3.192, 8.14], [2.864, 3.029, 1.203], [0.548, 7.997, 3.716], [10.772, 7.991, 10.181], [0.833, 1.749, 1.1], [10.873, 0.07, 6.09]], "O": [[3.035, 9.93, 1.268], [0.323, 7.309, 4.859], [4.388, 8.486, 2.998], [7.586, 0.954, 1.282], [0.007, 2.354, 4.249], [4.457, 4.994, 6.274], [7.83, 9.761, 7.659], [1.602, 8.035, 2.944], [3.565, 1.87, 1.609], [8.685, 3.109, 5.658], [6.713, 0.522, 6.248], [6.593, 9.727, 2.183], [1.634, 1.16, 0.15], [5.435, 8.269, 0.505], [4.107, 3.625, 8.734], [9.745, 0.864, 5.965], [9.286, 4.142, 8.589], [4.894, 6.04, 10.178], [5.379, 2.808, 5.995], [4.897, 3.631, 3.222], [8.719, 2.835, 0.015], [6.063, 6.71, 4.317], [10.3, 8.702, 3.261], [5.758, 0.899, 3.716], [2.996, 0.28, 9.384], [2.968, 7.259, 0.566], [5.56, 9.163, 5.833], [10.58, 1.299, 9.147], [3.093, 3.067, 6.698], [5.97, 7.195, 7.329], [3.302, 3.937, 0.387], [3.949, 0.524, 6.87], [3.497, 1.429, 4.568], [8.207, 8.06, 5.663], [8.626, 5.292, 0.17], [7.533, 4.982, 2.465], [0.874, 4.925, 3.91], [10.812, 6.656, 9.929], [9.745, 3.723, 2.161], [4.344, 9.203, 8.24], [8.093, 10.121, 4.351], [5.103, 0.114, 0.479], [1.143, 0.62, 6.529], [7.428, 9.752, 10.261], [4.994, 6.161, 1.966], [1.452, 2.929, 1.698], [3.504, 6.274, 4.178], [8.536, 7.944, 0.929], [1.882, 2.737, 8.67], [5.617, 0.452, 8.906], [3.547, 7.499, 6.481], [10.044, 6.235, 2.239], [7.794, 1.396, 9.194], [10.729, 9.711, 5.765], [10.58, 1.33, 1.43], [5.956, 3.783, 0.586], [8.592, 1.583, 3.446], [6.587, 4.477, 9.203], [8.13, 6.959, 8.976], [7.542, 5.421, 6.736], [10.257, 5.339, 6.166], [1.88, 5.587, 6.188], [10.114, 8.894, 9.443], [0.388, 8.408, 0.539]], "Si": [[4.212, 10.809, 8.349], [8.979, 5.148, 1.816], [4.822, 8.317, 6.971], [3.339, 6.067, 5.769], [4.744, 7.017, 3.457], [4.504, 6.927, 0.498], [0.557, 5.726, 5.257], [9.467, 1.992, 4.825]]}}, "structure_relaxed_by_dft": {"cubic_cell_side_angstrom": 10.935, "positions_angstrom": {"Al": [[8.417, 8.817, 9.044], [9.431, 9.029, 4.796], [10.024, 7.874, 1.702], [7.23, 9.72, 5.884], [9.405, 5.771, 9.533], [7.313, 0.237, 3.039], [8.965, 4.389, 6.745], [2.581, 1.41, 6.035], [0.339, 3.568, 3.078], [1.332, 1.245, 9.291], [3.353, 0.474, 0.347], [4.453, 2.008, 3.183], [7.125, 0.444, 7.926], [5.88, 4.562, 2.212], [7.133, 8.809, 0.797], [8.99, 2.036, 1.655], [9.292, 2.357, 9.346], [7.016, 6.792, 5.749], [4.75, 4.285, 10.214], [2.029, 8.483, 1.333], [5.248, 1.133, 5.492], [6.791, 5.949, 8.293], [7.456, 4.001, 10.632], [6.748, 0.462, 10.642], [4.847, 9.609, 1.704]], "B": [[4.423, 3.637, 6.302], [3.006, 3.189, 8.148], [2.86, 3.037, 1.213], [0.553, 7.997, 3.726], [10.774, 7.995, 10.166], [0.832, 1.742, 1.112], [10.879, 0.075, 6.088]], "O": [[3.042, 9.933, 1.257], [0.338, 7.302, 4.867], [4.402, 8.497, 3.003], [7.593, 0.954, 1.279], [0.007, 2.351, 4.244], [4.459, 5.002, 6.287], [7.827, 9.759, 7.659], [1.601, 8.071, 2.946], [3.563, 1.872, 1.615], [8.673, 3.113, 5.648], [6.704, 0.519, 6.255], [6.601, 9.734, 2.175], [1.638, 1.168, 0.152], [5.436, 8.272, 0.508], [4.121, 3.6, 8.75], [9.745, 0.873, 5.972], [9.289, 4.14, 8.587], [4.886, 6.038, 10.188], [5.395, 2.812, 6.006], [4.891, 3.642, 3.215], [8.731, 2.835, 0.016], [6.063, 6.697, 4.321], [10.283, 8.68, 3.269], [5.763, 0.91, 3.711], [3.001, 0.293, 9.388], [2.963, 7.269, 0.579], [5.556, 9.159, 5.838], [10.587, 1.3, 9.142], [3.102, 3.066, 6.702], [5.968, 7.194, 7.335], [3.298, 3.948, 0.399], [3.951, 0.529, 6.87], [3.509, 1.443, 4.571], [8.2, 8.066, 5.657], [8.643, 5.283, 0.157], [7.542, 4.99, 2.454], [0.886, 4.924, 3.912], [10.823, 6.661, 9.901], [9.746, 3.715, 2.161], [4.342, 9.208, 8.249], [8.083, 10.134, 4.352], [5.109, 0.124, 0.477], [1.147, 0.625, 6.524], [7.427, 9.749, 10.265], [4.991, 6.164, 1.968], [1.449, 2.927, 1.713], [3.5, 6.284, 4.185], [8.538, 7.93, 0.926], [1.88, 2.735, 8.672], [5.624, 0.448, 8.908], [3.54, 7.5, 6.493], [10.07, 6.229, 2.221], [7.796, 1.397, 9.201], [10.726, 9.719, 5.747], [10.584, 1.313, 1.443], [5.961, 3.791, 0.589], [8.594, 1.58, 3.443], [6.592, 4.483, 9.207], [8.132, 6.964, 8.982], [7.547, 5.431, 6.739], [10.256, 5.327, 6.161], [1.88, 5.578, 6.202], [10.11, 8.905, 9.437], [0.386, 8.407, 0.534]], "Si": [[4.213, 10.817, 8.35], [8.994, 5.147, 1.803], [4.817, 8.318, 6.981], [3.336, 6.068, 5.778], [4.745, 7.022, 3.461], [4.498, 6.931, 0.503], [0.561, 5.72, 5.264], [9.464, 1.994, 4.822]]}}, "run_times": ["melt and quench on the learned potential PET-MAD-S 1.6 (with VASP's single points, to correct its pressure), 6 runs (96 to 104 atoms): 4,361 to 8,158 s each on 4 vCPUs (AMD EPYC, Intel Xeon).", "r²SCAN+rVV10 relaxation in VASP, 6 runs (96 to 104 atoms): 251 to 376 s each on 16 vCPUs (AMD EPYC, Intel Xeon).", "r²SCAN response to a field in VASP, 4 runs (96 to 104 atoms): 548 to 1,813 s each on 16 vCPUs (AMD EPYC, Intel Xeon).", "r²SCAN response to a field in VASP (again, by damped steps, as the Born charges had missed their sum rule) (104 atoms): 2,202 s on 16 vCPUs (AMD EPYC).", "r²SCAN+rVV10 force constants in VASP, 4 runs (96 to 104 atoms): 328 to 781 s each on 16 vCPUs (AMD EPYC).", "r²SCAN+rVV10 elastic constants in VASP, 6 runs (96 to 104 atoms): 564 to 1,057 s each on 16 vCPUs (AMD EPYC, Intel Xeon).", "HSE06 levels in VASP, 4 runs (96 to 104 atoms): 69 to 129 s each on 16 vCPUs (AMD EPYC, Intel Xeon).", "r²SCAN optical spectrum in VASP, 4 runs (96 to 104 atoms): 434 to 517 s each on 16 vCPUs (AMD EPYC)."]}